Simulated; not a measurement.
{"material": "amorphous La₀.₉Zr₀.₁O₁.₅₅ on 4H-SiC", "family": "amorphous insulators on GaN and silicon carbide", "design": {"channel": "4H-SiC", "host": "La", "guest": "Zr", "share": 0.1, "nitrogen": 0}, "what": "one cell of amorphous La₀.₉Zr₀.₁O₁.₅₅", "formula": "La32Zr4O56", "method": "Quenched from the melt with the learned potential PET-MAD, which also gave the vibrations, and relaxed with its cell in r²SCAN (our DFT code). The gap with vibrations is from one snapshot, so its difference from the gap at rest is noisy. A gap is at Γ. It passes over one filled level for every 20 anions, and up to as many empty ones that are spread over fewer than ten atoms. The optical permittivity is from r²SCAN in VASP.", "check_against_measurements": {"summary": "Barriers for holes were compared with 18 photoemission values from three groups, mostly of simple oxides on GaN. A change of insulator within one group's values was 0.63 eV off, against 1.03 eV for predicting no change, but among the metal oxides alone it was hardly better than predicting no change. Barriers for electrons failed the same check (1.6 eV off, no better than no change), and oxynitrides, the interface's own dipole and the other properties are unchecked.", "properties": {"barrier for holes": {"bar": "missed, with an error in a change of 0.63 eV, where 0.5 was allowed and predicting no change gives 1.03", "least_change_taken_as_resolved": "0.65 eV"}}, "failed": {"barrier for electrons": "an error in a change of 1.63 eV, against a bar of 0.50 and 1.60 for predicting no change"}}, "known_limit": "Against 12 measured cases on GaN and SiC, ten of this method's conduction edges were within about 0.8 eV, as often high as low. MgO's was about 3 eV too low, and that of an oxide of Al and Ti 1.5 eV too high. So a change in the barrier for electrons between insulators was no better than predicting none.", "caveats": ["By our own rule, a cell is partly crystallised if its cations' strongest Bragg peak is over half a perfect crystal's. Glassy ones have 0.15 to 0.4 of it, and some lie between.", "The hybrid's gaps of these glasses can miss those of real films by about 2 eV either way. Silica's is 9.9 eV against a measured 8.9 (Afanas'ev and Stesmans, 2000), and MgO's barriers on GaN are 2.3 eV for holes and 0.1 for electrons, against a measured 1.2 and 2.8 (Supardan and colleagues, 2019)."], "quench_ps": 13.8, "partly_crystallised": true, "density_g_cm3": 5.951, "optical_permittivity_zz": 4.222, "gap_ev": {"r2scan": 3.752, "hse06": 4.738, "dielectric_dependent_pbe0": 5.368, "dielectric_dependent_pbe0_with_vibrations": 4.884}, "cations": {"La": {"anions_around": 6.281, "median_bond_angstrom": 2.448}, "Zr": {"anions_around": 5.75, "median_bond_angstrom": 2.091}}, "largest_force_left_ev_angstrom": 0.03, "structure_from_learned_potential": {"lattice_angstrom": [[11.616, 0.0, 0.0], [0.0, 11.616, 0.0], [0.0, 0.0, 11.616]], "sites_fractional": [["La", 0.9243, 0.0211, 0.552], ["Zr", 0.1696, 0.4678, 0.7877], ["La", 0.3982, 0.4696, 0.9927], ["La", 0.5043, 0.3023, 0.7455], ["O", 0.9677, 0.4956, 0.513], ["La", 0.9698, 0.6499, 0.6651], ["La", 0.5878, 0.225, 0.087], ["La", 0.8389, 0.2378, 0.2689], ["O", 0.2028, 0.3737, 0.9303], ["La", 0.8119, 0.4182, 0.9135], ["O", 0.8664, 0.29, 0.7632], ["O", 0.4452, 0.1497, 0.6], ["La", 0.9114, 0.3164, 0.5698], ["Zr", 0.5689, 0.9282, 0.9462], ["O", 0.6764, 0.2717, 0.9062], ["O", 0.5553, 0.4962, 0.7037], ["O", 0.7269, 0.947, 0.8745], ["La", 0.731, 0.7958, 0.52], ["O", 0.0965, 0.341, 0.6937], ["O", 0.2831, 0.1011, 0.2039], ["La", 0.2446, 0.2174, 0.6122], ["O", 0.4832, 0.4997, 0.4512], ["La", 0.4709, 0.937, 0.661], ["O", 0.6641, 0.9841, 0.594], ["O", 0.9452, 0.3229, 0.0071], ["Zr", 0.8936, 0.8802, 0.826], ["Zr", 0.0054, 0.851, 0.3307], ["O", 0.8294, 0.7106, 0.8497], ["La", 0.6098, 0.1448, 0.4755], ["La", 0.2555, 0.78, 0.8664], ["O", 0.4408, 0.2856, 0.9476], ["La", 0.7275, 0.13, 0.7774], ["O", 0.0281, 0.2719, 0.2772], ["La", 0.1098, 0.355, 0.1154], ["O", 0.7934, 0.4012, 0.378], ["O", 0.0779, 0.5222, 0.2591], ["La", 0.2202, 0.8107, 0.4989], ["La", 0.3843, 0.5866, 0.6411], ["O", 0.6637, 0.2824, 0.6116], ["La", 0.64, 0.6671, 0.7888], ["O", 0.3288, 0.3903, 0.69], ["O", 0.4926, 0.8148, 0.8421], ["O", 0.9361, 0.7563, 0.2018], ["O", 0.0293, 0.7169, 0.4411], ["O", 0.8832, 0.8401, 0.6478], ["O", 0.5451, 0.7386, 0.5939], ["O", 0.9187, 0.0484, 0.7665], ["O", 0.2956, 0.9239, 0.0089], ["O", 0.052, 0.177, 0.5338], ["O", 0.2217, 0.122, 0.7857], ["La", 0.3196, 0.1243, 0.9575], ["La", 0.7954, 0.9268, 0.1578], ["O", 0.3988, 0.8872, 0.4188], ["La", 0.1416, 0.1293, 0.343], ["O", 0.013, 0.5347, 0.8387], ["O", 0.6059, 0.555, 0.9457], ["O", 0.2926, 0.4524, 0.1622], ["O", 0.5368, 0.4283, 0.1467], ["O", 0.8434, 0.8997, 0.3854], ["O", 0.2538, 0.3046, 0.4169], ["O", 0.171, 0.5832, 0.6387], ["La", 0.4849, 0.6993, 0.3866], ["O", 0.5573, 0.2246, 0.3003], ["O", 0.8167, 0.1595, 0.4504], ["O", 0.7498, 0.1135, 0.1394], ["O", 0.3107, 0.5841, 0.8376], ["O", 0.1545, 0.7066, 0.0313], ["O", 0.5023, 0.0388, 0.0686], ["O", 0.7692, 0.6186, 0.623], ["O", 0.825, 0.5465, 0.105], ["O", 0.2878, 0.6369, 0.4172], ["La", 0.3845, 0.9384, 0.2087], ["La", 0.1036, 0.952, 0.08], ["O", 0.6433, 0.8216, 0.0719], ["O", 0.9262, 0.8902, 0.0027], ["O", 0.0529, 0.8015, 0.8198], ["La", 0.8919, 0.5715, 0.3157], ["O", 0.3108, 0.8083, 0.6711], ["La", 0.6665, 0.4785, 0.5216], ["La", 0.1533, 0.4829, 0.453], ["La", 0.2286, 0.6528, 0.2046], ["La", 0.0383, 0.2045, 0.8489], ["O", 0.9913, 0.0123, 0.2353], ["O", 0.0887, 0.9564, 0.4586], ["O", 0.1237, 0.1407, 0.0192], ["O", 0.5241, 0.0592, 0.8262], ["La", 0.9621, 0.6726, 0.0033], ["O", 0.4304, 0.7083, 0.1962], ["O", 0.1798, 0.8512, 0.2577], ["La", 0.6342, 0.6134, 0.1286], ["La", 0.4192, 0.3693, 0.3072], ["O", 0.6892, 0.6548, 0.362]]}, "structure_after_r2scan": {"lattice_angstrom": [[12.677, -0.098, 0.072], [-0.098, 11.296, -0.134], [0.072, -0.134, 11.121]], "sites_fractional": [["La", 0.9079, 0.0112, 0.5484], ["Zr", 0.1782, 0.4871, 0.7989], ["La", 0.3767, 0.4838, 0.01], ["La", 0.5632, 0.3589, 0.7996], ["O", 0.9765, 0.4944, 0.5142], ["La", 0.964, 0.6466, 0.6689], ["La", 0.5841, 0.1855, 0.0959], ["La", 0.8663, 0.2149, 0.2544], ["O", 0.2189, 0.3743, 0.9336], ["La", 0.8329, 0.3925, 0.94], ["O", 0.8866, 0.2952, 0.7647], ["O", 0.4669, 0.1277, 0.5713], ["La", 0.8775, 0.3261, 0.559], ["Zr", 0.5759, 0.9045, 0.9455], ["O", 0.6918, 0.2498, 0.925], ["O", 0.5741, 0.5281, 0.6904], ["O", 0.7296, 0.9206, 0.8752], ["La", 0.7199, 0.7873, 0.5049], ["O", 0.1605, 0.3616, 0.6702], ["O", 0.2282, 0.1346, 0.1915], ["La", 0.3282, 0.2511, 0.6259], ["O", 0.4656, 0.4927, 0.4628], ["La", 0.4795, 0.9326, 0.6433], ["O", 0.6648, 0.9843, 0.5813], ["O", 0.927, 0.2966, 0.0753], ["Zr", 0.892, 0.8782, 0.8311], ["Zr", 0.0109, 0.8474, 0.3324], ["O", 0.8516, 0.6878, 0.8498], ["La", 0.6228, 0.1532, 0.461], ["La", 0.2251, 0.8001, 0.8564], ["O", 0.4504, 0.2944, 0.9897], ["La", 0.7236, 0.1089, 0.772], ["O", 0.0375, 0.3015, 0.3166], ["La", 0.111, 0.3337, 0.1135], ["O", 0.7922, 0.3939, 0.3672], ["O", 0.0517, 0.5294, 0.1619], ["La", 0.2214, 0.8055, 0.5028], ["La", 0.4095, 0.6062, 0.6581], ["O", 0.6686, 0.2919, 0.6196], ["La", 0.6777, 0.665, 0.7906], ["O", 0.3867, 0.4111, 0.7453], ["O", 0.5196, 0.7839, 0.8327], ["O", 0.9313, 0.7493, 0.2058], ["O", 0.0635, 0.6909, 0.3958], ["O", 0.861, 0.8275, 0.6499], ["O", 0.5386, 0.744, 0.556], ["O", 0.9091, 0.044, 0.7679], ["O", 0.2706, 0.9554, 0.9932], ["O", 0.0185, 0.1816, 0.5627], ["O", 0.245, 0.127, 0.7538], ["La", 0.3001, 0.1524, 0.9489], ["La", 0.7966, 0.9009, 0.1649], ["O", 0.3765, 0.8802, 0.4085], ["La", 0.1308, 0.1411, 0.3772], ["O", 0.0299, 0.5207, 0.8488], ["O", 0.6494, 0.5081, 0.9237], ["O", 0.2695, 0.453, 0.1765], ["O", 0.493, 0.5131, 0.1853], ["O", 0.8513, 0.8782, 0.3849], ["O", 0.2582, 0.2965, 0.4379], ["O", 0.1669, 0.6073, 0.6512], ["La", 0.4596, 0.6873, 0.3507], ["O", 0.5364, 0.239, 0.2928], ["O", 0.8115, 0.1558, 0.4552], ["O", 0.7297, 0.0879, 0.1838], ["O", 0.2943, 0.607, 0.863], ["O", 0.1351, 0.7518, 0.0362], ["O", 0.4979, 0.0031, 0.079], ["O", 0.7718, 0.6043, 0.5984], ["O", 0.825, 0.5385, 0.108], ["O", 0.2858, 0.6288, 0.415], ["La", 0.3475, 0.9442, 0.2031], ["La", 0.0916, 0.9782, 0.0778], ["O", 0.6521, 0.7959, 0.0705], ["O", 0.9244, 0.8941, 0.0105], ["O", 0.0422, 0.8116, 0.8008], ["La", 0.9141, 0.5453, 0.3001], ["O", 0.3258, 0.8116, 0.6732], ["La", 0.6493, 0.4846, 0.4912], ["La", 0.1522, 0.472, 0.4814], ["La", 0.1978, 0.6588, 0.2084], ["La", 0.0573, 0.1951, 0.7729], ["O", 0.9846, 0.0295, 0.2537], ["O", 0.0716, 0.9381, 0.4831], ["O", 0.1117, 0.1491, 0.969], ["O", 0.5514, 0.0428, 0.8309], ["La", 0.9733, 0.6634, 0.0116], ["O", 0.3674, 0.7432, 0.1765], ["O", 0.1641, 0.8759, 0.2612], ["La", 0.6539, 0.5972, 0.1291], ["La", 0.3976, 0.37, 0.3066], ["O", 0.6657, 0.6524, 0.3429]]}, "run_times": ["r²SCAN and HSE06 on the channel's crystal in our DFT code (8 atoms): 8 s on 16 vCPUs (Intel Xeon).", "melt, quench and vibrations of the glass with PET-MAD, 6 runs (92 atoms): 1,346 to 2,226 s each on 4 vCPUs (AMD EPYC).", "r²SCAN relaxation of the glass in our DFT code, 6 runs (92 atoms): 296 to 988 s each on 16 vCPUs (AMD EPYC, Intel Xeon).", "levels of the glass in our DFT code, once with HSE06 and twice with dielectric-dependent PBE0, 6 runs (92 atoms): 270 to 587 s each on 16 vCPUs (AMD EPYC, Intel Xeon).", "melt and quench of the insulator on the channel with PET-MAD, 10 runs (264 atoms): 1,138 to 2,673 s each on 16 vCPUs (AMD EPYC).", "r²SCAN relaxation of the stack in our DFT code, 10 runs (360 atoms): 321 to 1,353 s each on 16 vCPUs (Intel Xeon)."]}